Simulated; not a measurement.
{"formula": "CaY2Te4", "space_group": "Cmcm", "property": "band gap", "method": {"name": "HSE06, without phonons or spin–orbit coupling, but for the values that name the coupling", "program": "dft", "known_error": "In our tests on 150 semiconductors to which it gave 1 to 4 eV, HSE06 missed the measured gap by 0.3 eV on average, and was up to about 1 eV too narrow in ionic ones."}, "notes": ["HSE06's band edges were sought on its k-mesh, at points where the ground state's bands lie at or near their edges, and where its own levels pointed to a narrower gap. So a place that symmetry doesn't fix is usually taken from those bands, and is only rough.", "The change that spin–orbit coupling makes to the gap is from HSE06 made self-consistent with it.", "In our tests on 16 gaps under 4 eV, HSE06 with the coupling was 0.2 eV narrower than measured on average, and it can be 1 eV narrower in an ionic crystal.", "Coordinates of k are in the reciprocal axes of the conventional cell."], "caution": "The crystal's structure or ground state is in some doubt; see the notes after the results.", "structure": {"cell": {"a": 4.323, "b": 14.258, "c": 15.008}, "sites": [["Ca", "4c", 0, 0.1148, 0.25], ["Y", "8f", 0, 0.3653, 0.0699], ["Te", "4a", 0, 0, 0], ["Te", "4c", 0, 0.4572, 0.25], ["Te", "8f", 0, 0.276, 0.6194]], "relaxed_in": "r²SCAN+rVV10", "starting_structure": "a calculated one from the Alexandria database"}, "values": {"band_gap_eV": 1.0, "gap_type": "indirect", "valence_top_at": "Γ", "conduction_bottom_at": "zone-boundary point k = (0, 1, 0)", "least_direct_gap_eV": 1.51, "least_direct_gap_at": "near k = (0, 0.56, 0)", "band_gap_with_spin_orbit_eV": 0.78, "least_direct_gap_with_spin_orbit_eV": 1.34}, "ground_state": {"method": "r²SCAN+rVV10", "program": "dft", "energy_above_hull_meV_per_atom": 37, "band_gap_eV": 0.69, "band_gap_with_spin_orbit_eV": 0.5, "magnetic_order": "none"}, "notes_on_the_results": {"notes": ["The remaining notes are on the crystal's structure and ground state.", "Another structure of this formula, one from the Materials Project in space group P2/m, lies 24 meV per atom below the crystal."]}, "run_times": {"this_property": ["HSE06 single point with band energies (14 atoms, 40 k-points, bands at 3 k-points): 28 s on 32 vCPUs (Intel Xeon).", "HSE06 single point with band energies (14 atoms, 12 k-points, bands at 1 k-point): 13 s on 16 vCPUs (Intel Xeon).", "HSE06+SOC single point with band energies (14 atoms, 12 k-points, bands at 1 k-point): 1.9 min on 32 vCPUs (Intel Xeon).", "Together these used 80 vCPU-minutes."]}}